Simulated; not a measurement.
{"formula": "Mg2CuAl", "space_group": "P4mm", "property": "plasma frequency and Fermi velocity", "method": {"name": "r²SCAN", "program": "The DFT code and BoltzTraP2 26.3.1", "known_error": "In our tests on 28 metals, its plasma frequencies missed the measured ones by 13% in the median and were mostly too high, most of all in the magnets Fe and FeSn, at 1.7 and 2.6 times the measured."}, "notes": ["BoltzTraP2 interpolated the bands from 654 irreducible k-points. The sums over the Fermi surface are at 300 K, without spin–orbit coupling. The plasma frequency is Drude's, unscreened. All electrons are taken to have one mean free path λ, which isn't calculated. Correlations that make electrons heavier are left out."], "structure": {"cell": {"a": 3.014, "c": 7.625}, "sites": [["Mg", "1a", 0, 0, 0], ["Mg", "1b", 0.5, 0.5, 0.318], ["Cu", "1a", 0, 0, 0.5456], ["Al", "1b", 0.5, 0.5, 0.7245]], "relaxed_in": "r²SCAN", "starting_structure": "a calculated one from the Alexandria database"}, "values": {"plasma_frequency_eV": 7.84, "rms_fermi_velocity_1e5_m_per_s": 11.2, "resistivity_times_mean_free_path_1e-16_ohm_m2": 9.29, "lowest_plasma_frequency_eV": 7.69, "highest_plasma_frequency_eV": 8.14, "resistivity_times_mean_free_path_along_best_axis_1e-16_ohm_m2": 8.96, "resistivity_times_mean_free_path_along_worst_axis_1e-16_ohm_m2": 9.47}, "ground_state": {"method": "r²SCAN", "program": "dft", "energy_above_hull_meV_per_atom": 107, "magnetic_order": "none"}, "notes_on_the_results": {"notes": ["The plasma frequency is 7.69 eV in the ab plane and 8.14 along c, with a root mean square of 7.84. On their own k-mesh, these sums have 0.32 states per eV and atom at the Fermi level.", "The resistivity times λ is 9.47 × 10⁻¹⁶ Ω m² in the ab plane and 8.96 along c, with a harmonic mean of 9.29."]}, "run_times": {"this_property": ["r²SCAN single point with band energies, 5 runs (4 atoms, 648 k-points): from 11 s (bands at 276 k-points) to 19 s (bands at 654 k-points) on 4 vCPUs (Intel Xeon), summing to 75 s.", "BoltzTraP2, band interpolation and Boltzmann transport, 3 runs (4 atoms, 4 bands): from 9 s (276 irreducible k-points) to 10 s (105 irreducible k-points) on 4 vCPUs (Intel Xeon), summing to 28 s.", "Together these used 6.9 vCPU-minutes."]}}